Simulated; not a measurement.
{"property": "how strain changes a point defect's energies", "host": "zinc-blende ZnTe", "formula": "ZnTe", "defect": "Sc on a site of Zn", "symbol": "Sc_Zn", "method": "Plane-wave PAW DFT, in a supercell of 256 sites with one k-point away from Γ, Gaussian smearing of 0.01 eV and no symmetry, at 0 K and without vibrations, dispersion or spin–orbit coupling. Each charge starts from its own lowest site, structure and spin, which a search of many sites, rebonded shapes and random moves had found in r²SCAN and HSE06, without strain. Other low shapes or spins were tried again here, and any that came lower was taken. HSE06 relaxed the atoms to 0.005 eV/Å without strain, and to 0.01 at each strain of the series. DD-r²SCAN and r²SCAN each moved the atoms again, without strain. Each method has its own lattice and elastic constants, and its cutoff's middle is 390 eV in HSE06, 450 eV in DD-r²SCAN and 450 eV in r²SCAN. DD-r²SCAN is a dielectric-dependent global hybrid on r²SCAN, whose 12.7% of exact exchange is the inverse of r²SCAN's optical permittivity. G₀W₀ gives only the slope of the host's gap, on r²SCAN's orbitals and lattice and among 6×6×6 k-points. Each relaxed cell was searched for lower electronic states, with an open shell's net spin held. A strained one starts from the unstrained structure and magnetic order, so another form may come lower under strain. Dipoles come from the stress less the perfect supercell's, averaged over the defect's own symmetry. Charged formation energies have Kumagai and Oba's correction, with r²SCAN's static permittivity and its slope in the strain. Their dipoles take the band edge's own slope, in place of the program's estimated offset.", "known_error": "Against measurements, and as a share of their mean size, HSE06 missed the volumes of 12 dopants in Si, Ge, GaAs and diamond by 20% on average, the pressure shifts of 16 levels in Si, Ge, GaAs and InP by 19%, and the traceless dipoles of 6 defects in Si and diamond by 26%, with every clear sign right. Most of those levels' shifts are largely the band's own. No other host was checked, and so no oxide or nitride.", "definitions": "Strain and stress are positive in tension. The conventional cell's a lies along x and its b in the plane of x and y, and tensors are listed as xx, yy, zz, yz, xz and xy. The elastic dipole is minus the formation energy's slope in the strain, with the atoms' chemical potentials fixed. The relaxation volume is that energy's slope in the pressure, where 1 Å³ is 6.24 meV/GPa. It's the crystal's change of volume at a fixed number of sites. An atom's listed neighbours are only its nearest, and may leave out bonds that are over about a tenth longer. A charged defect's values depend on where its electrons go, and have the Fermi level tied to the valence band's top unless they name the conduction band. Where a strain splits either edge, dipoles and slopes take its mean, while the series takes the highest valence state and the lowest conduction one. Under biaxial strain the crystal is a film on the named plane with a free face, and under uniaxial stress a bar along the named direction with free sides, both by linear elasticity. Planes or directions that are alike in HSE06 are listed apart where another method tells them apart. They may be alike only by chance. Otherwise that method's state has less symmetry, or a slight distortion was averaged away in HSE06, and then which of them is singled out is arbitrary. Slopes are for the printed orientation under each equivalent plane or direction. The series takes at each sign the one that lowers the energy most, as if the defect could turn. Each charge is oriented and turned by itself, so the difference of two charges' printed slopes needn't be a level's.", "notes": [], "host_crystal": {"space_group": "F-43m", "a_b_c_Å": {"HSE06": [6.146, 6.146, 6.146], "DD-r²SCAN": [6.111, 6.111, 6.111], "r²SCAN": [6.114, 6.114, 6.114]}, "volume_per_atom_Å3": {"HSE06": 29.02, "DD-r²SCAN": 28.53, "r²SCAN": 28.57}, "bulk_modulus_GPa": {"HSE06": 48, "DD-r²SCAN": 51, "r²SCAN": 50}, "elastic_constants_in_HSE06_GPa": {"C11": 69, "C12": 37, "C44": 32}, "band_gap_eV": {"HSE06": 2.16, "DD-r²SCAN": 2.5, "r²SCAN": 1.8}, "gap_under_pressure_meV_per_GPa": {"HSE06": 109.3, "DD-r²SCAN": 105.4, "r²SCAN": 101.0, "G₀W₀": 112.7}, "dipole_to_add_per_unit_charge_for_the_conduction_band_in_HSE06_eV": [5.2, 5.2, 5.2, 0.0, 0.0, 0.0]}, "states": [{"charge": 1, "net_spin_μB": 0, "structure_in_HSE06": {"point_group_within_0.04_Å": "-43m", "in_words": "One Sc has 4 Te at 2.79 Å, and lies on a site of Zn, which in the perfect crystal has 4 neighbours at a mean 2.66 Å.", "nearest_atoms_Å": ["Sc 0.00 0.00 0.00", "Te -1.61 -1.61 -1.61", "Te 1.61 1.61 -1.61", "Te 1.61 -1.61 1.61", "Te -1.61 1.61 1.61"]}, "Bader_charges_and_volumes_in_HSE06": "Sc +1.74 e and 13.6 Å³; the perfect host's Te -0.64 e and 41.0 Å³; the perfect host's Zn +0.64 e and 17.0 Å³", "elastic_dipole_eV": {"HSE06": [5.6, 5.6, 5.6, 0.0, 0.0, 0.0], "DD-r²SCAN": [6.2, 6.2, 6.2, 0.0, 0.0, 0.0], "r²SCAN": [6.1, 6.1, 6.1, 0.0, 0.0, 0.0]}, "relaxation_volume_Å3": {"HSE06": 18.9, "DD-r²SCAN": 19.5, "r²SCAN": 19.6}, "relaxation_volume_with_the_Fermi_level_at_the_conduction_band_Å3": {"HSE06": 36.4, "DD-r²SCAN": 36.4, "r²SCAN": 35.8}, "slopes_of_the_formation_energy": {"meV_per_%_of_biaxial_strain": {"(0 0 1), (0 1 0), (1 0 0)": {"HSE06": -52, "DD-r²SCAN": -56, "r²SCAN": -56}}, "meV_per_%_of_strain_under_uniaxial_stress": {"[1 1 0], [1 -1 0], [1 0 -1], [0 1 1], [0 1 -1], [1 0 1]": {"HSE06": -26, "DD-r²SCAN": -28, "r²SCAN": -28}}}}, {"charge": 0, "net_spin_μB": 1, "structure_in_HSE06": {"point_group_within_0.04_Å": "-42m", "in_words": "One Sc has 4 Te at 2.85 Å, and lies on a site of Zn, which in the perfect crystal has 4 neighbours at a mean 2.66 Å. The largest moments, in μB, are 0.77 on Sc.", "nearest_atoms_Å": ["Sc 0.00 0.00 0.00", "Te -1.64 -1.64 -1.65", "Te 1.64 1.64 -1.65", "Te 1.64 -1.64 1.65", "Te -1.64 1.64 1.65"]}, "Bader_charges_and_volumes_in_HSE06": "Sc +1.43 e and 16.0 Å³", "elastic_dipole_eV": {"HSE06": [4.7, 4.7, 5.7, 0.0, 0.0, 0.0], "DD-r²SCAN": [6.2, 5.2, 5.2, 0.0, 0.0, 0.0], "r²SCAN": [4.9, 4.9, 6.1, 0.0, 0.0, 0.0]}, "relaxation_volume_Å3": {"HSE06": 17.1, "DD-r²SCAN": 17.4, "r²SCAN": 17.0}, "slopes_of_the_formation_energy": {"meV_per_%_of_biaxial_strain": {"(0 0 1)": {"HSE06": -34, "DD-r²SCAN": -58, "r²SCAN": -31}, "(0 1 0)": {"HSE06": -54, "DD-r²SCAN": -58, "r²SCAN": -57}, "(1 0 0)": {"HSE06": -54, "DD-r²SCAN": -36, "r²SCAN": -57}}, "meV_per_%_of_strain_under_uniaxial_stress": {"[1 1 0], [1 -1 0]": {"HSE06": -17, "DD-r²SCAN": -29, "r²SCAN": -15}, "[1 0 -1], [1 0 1]": {"HSE06": -26, "DD-r²SCAN": -29, "r²SCAN": -28}, "[0 1 1], [0 1 -1]": {"HSE06": -26, "DD-r²SCAN": -18, "r²SCAN": -28}}}}], "levels": [{"transition": "(+1/0)", "above_the_valence_band_eV": {"HSE06": 1.69, "DD-r²SCAN": 1.78, "r²SCAN": 1.51}, "growth_of_its_distance_from_the_valence_band_meV_per_GPa": {"HSE06": -11, "DD-r²SCAN": -13, "r²SCAN": -16}, "growth_of_its_distance_from_the_conduction_band_meV_per_GPa": {"HSE06": 121, "DD-r²SCAN": 118, "r²SCAN": 117}}], "agreement_of_the_methods": "Each of the defect's volumes and slopes has 3 methods. Of the 13 that aren't close to zero, they agree on every sign, and their range is a median 8% of the largest size. They agree on the order of the charges' volumes.", "series_in_HSE06": {"hydrostatic_pressure": {"volume_change_%": [-1.5, 0.0, 1.5], "pressure_GPa": [0.74, 0.0, -0.69], "band_gap_eV": [2.234, 2.156, 2.078], "charge_+1": {"change_in_formation_energy_meV": [86, 0, -82], "the_same_at_the_conduction_band_meV": [164, 0, -160], "mean_distance_from_Sc_to_its_4_nearest_Te_Å": [2.775, 2.787, 2.797]}, "charge_0": {"change_in_formation_energy_meV": [78, 0, -75], "mean_distance_from_Sc_to_its_4_nearest_Te_Å": [2.831, 2.845, 2.86]}, "(+1/0)_above_the_valence_band_eV": [1.686, 1.694, 1.702]}, "biaxial_strain_on_(0 0 1)_unless_another_is_named": {"strain_%": [-2.0, -1.0, 0.0, 1.0, 2.0], "stress_GPa": [-1.41, -0.68, 0.0, 0.64, 1.24], "volume_change_per_unit_strain": 0.93, "band_gap_eV": [2.187, 2.174, 2.156, 2.055, 1.957], "rise_of_the_valence_top_beyond_its_mean_slope_meV": [60, 29, 0, 51, 98], "what_spin–orbit_coupling_would_add_to_that_rise_meV": [3, 2, 0, -24, -44], "charge_+1": {"change_in_formation_energy_meV": [156, 79, 0, -2, -12], "the_same_at_the_conduction_band_meV": [188, 97, 0, -103, -211], "mean_distance_from_Sc_to_its_4_nearest_Te_Å": [2.774, 2.78, 2.787, 2.792, 2.799]}, "charge_0": {"plane": ["(0 0 1)", "(0 0 1)", null, "(0 1 0)", "(0 1 0)"], "change_in_formation_energy_meV": [59, 32, 0, -57, -120], "mean_distance_from_Sc_to_its_4_nearest_Te_Å": [2.829, 2.837, 2.845, 2.853, 2.862]}, "(+1/0)_above_the_valence_band_eV": [1.597, 1.648, 1.694, 1.639, 1.586]}, "uniaxial_stress_along_[1 1 0]_unless_another_is_named": {"strain_%": [-1.0, 0.0, 1.0], "stress_GPa": [-0.66, 0.0, 0.64], "volume_change_per_unit_strain": 0.46, "band_gap_eV": [2.129, 2.156, 2.106], "rise_of_the_valence_top_beyond_its_mean_slope_meV": [48, 0, 25], "what_spin–orbit_coupling_would_add_to_that_rise_meV": [-22, 0, -2], "charge_+1": {"change_in_formation_energy_meV": [72, 0, -2], "the_same_at_the_conduction_band_meV": [46, 0, -52], "mean_distance_from_Sc_to_its_4_nearest_Te_Å": [2.783, 2.787, 2.789]}, "charge_0": {"direction": ["[1 1 0]", null, "[1 0 -1]"], "change_in_formation_energy_meV": [15, 0, -28], "mean_distance_from_Sc_to_its_4_nearest_Te_Å": [2.841, 2.845, 2.849]}, "(+1/0)_above_the_valence_band_eV": [1.637, 1.694, 1.668]}}, "run_times": ["HSE06 relaxation and search for lower states of the perfect supercell, in the DFT code (256 atoms): 110 s on one H100.", "HSE06 relaxation and search for lower states, in the DFT code, 2 runs (256 atoms): 123 to 353 s each on one H100.", "HSE06 relaxations and searches for lower states under strain of the perfect supercell, in the DFT code, 5 runs (256 atoms): 215 to 430 s each on one H100.", "HSE06 relaxations and searches for lower states under strain, in the DFT code, 2 runs (256 atoms): 858 to 2,396 s each on one H100.", "r²SCAN relaxation and search for lower states of the perfect supercell, in the DFT code (256 atoms): 494 s on 32 vCPUs (AMD EPYC).", "r²SCAN relaxation, in the DFT code, 2 runs (256 atoms): 821 to 2,205 s each on 32 vCPUs (AMD EPYC 9755, Intel Xeon 6975P-C).", "DD-r²SCAN relaxation and search for lower states of the perfect supercell, in the DFT code (256 atoms): 155 s on one H100.", "DD-r²SCAN relaxation and search for lower states, in the DFT code, 2 runs (256 atoms): 163 to 399 s each on one H100.", "r²SCAN relaxation and search for lower states, in the DFT code, 2 runs (256 atoms): 788 to 4,461 s each on 32 vCPUs (AMD EPYC 9755, Intel Xeon Platinum 8488C)."]}